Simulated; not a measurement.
{"formula": "KLaFe(CN)6", "space_group": "P-31c", "property": "electric field gradients and quadrupole couplings", "method": {"name": "r²SCAN", "program": "dft", "known_error": "In our tests on 74 crystals, 83 quadrupole couplings of various elements lay typically 10% from the measured ones, and within 25% four times in five, though small ones can be far off."}, "notes": ["The gradients are for atoms at rest. Vzz is the tensor's principal value of largest size. A coupling is the size of eQVzz/h, for the isotope's tabulated quadrupole moment Q (Stone, IAEA, INDC(NDS)-0833, 2021).", "The remaining notes are on the crystal's structure and ground state.", "The gap in r²SCAN is typically 20 to 30% too narrow, by our tests."], "structure": {"cell": {"a": 7.164, "c": 12.322}, "sites": [["K", "2c", "1/3", "2/3", 0.25], ["La", "2d", "2/3", "1/3", 0.25], ["Fe", "2b", 0, 0, 0], ["C", "12i", 0.0225, 0.2246, 0.5871], ["N", "12i", 0.038, 0.3666, 0.6411]], "relaxed_in": "r²SCAN", "starting_structure": "a measured one from the Crystallography Open Database"}, "values": {"sites": {"K": {"Vzz_1e21_V_per_m2": 1.11, "asymmetry": 0.0, "isotope": "39K", "quadrupole_coupling_size_MHz": 1.62, "highest_NQR_line_MHz": 0.811}, "La": {"Vzz_1e21_V_per_m2": 8.8, "asymmetry": 0.0, "isotope": "139La", "quadrupole_coupling_size_MHz": 43.9, "highest_NQR_line_MHz": 9.4}, "Fe": {"Vzz_1e21_V_per_m2": -0.32, "asymmetry": 0.0}, "C": {"Vzz_1e21_V_per_m2": -6.68, "asymmetry": 0.07}, "N": {"Vzz_1e21_V_per_m2": -5.21, "asymmetry": 0.04, "Vzz_axis": "towards a neighbouring C", "isotope": "14N", "quadrupole_coupling_size_MHz": 2.57, "highest_NQR_line_MHz": 1.95}}}, "ground_state": {"method": "r²SCAN", "program": "dft", "energy_above_hull_meV_per_atom": 131, "magnetic_order": "none"}, "notes_on_the_results": {"notes": ["Among the atoms of N, Vzz lies along 6 different directions.", "By Löwdin's projections, N's p orbital along the axis of Vzz holds 1.43 electrons, and the two across it 1.26 each on average. These counts move charge from anions to cations, so they compare only between sites with like neighbours, and to about 0.03 electron. In our tests an imbalance of under 0.2 electron followed the gradient poorly."]}, "run_times": {"this_property": ["r²SCAN single point with electric field gradients (30 atoms, 75 k-points): 8 s on 16 vCPUs (AMD EPYC).", "r²SCAN single point (30 atoms, 75 k-points): 11 s on 16 vCPUs (AMD EPYC).", "Together these used 5.1 vCPU-minutes."]}}